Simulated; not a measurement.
{"formula": "LaThN2I", "space_group": "P2_1/m", "property": "refractive index and optical absorption", "method": {"name": "r²SCAN+rVV10 by independent particles, moved to HSE06's gap, without excitons, local fields, phonons or spin–orbit coupling", "program": "dft", "known_error": "In our tests on 54 crystals with direct gaps over 1.2 eV, it missed the refractive index measured below the gap by 3% on average, while Abbe numbers were about a quarter too high, and absorption near the edge was often only half the measured."}, "notes": ["If p, d or f levels of I form a band edge, spin–orbit coupling mixes them, which can brighten a weak or forbidden transition, though not one that parity forbids, and can shrink the spread between polarisations. r²SCAN+rVV10 misplaces the f levels of La, so the transitions from or to them are unreliable.", "The onsets share the error of HSE06's gap. In our tests on 150 semiconductors to which it gave 1 to 4 eV, HSE06 missed the measured gap by 0.3 eV on average, and was up to about 1 eV too narrow in ionic ones.", "Coordinates of k are in the reciprocal axes of the conventional cell.", "The remaining notes are on the crystal's structure and ground state.", "The gap in r²SCAN+rVV10 is typically 20 to 30% too narrow, by our tests."], "caution": "The crystal's structure or ground state is in some doubt; see the notes after the results.", "structure": {"cell": {"a": 7.46, "b": 4.282, "c": 8.322, "beta": 105.96}, "sites": [["La", "2e", 0.1529, 0.25, 0.4177], ["Th", "2e", 0.1426, 0.25, 0.9066], ["N", "2e", 0.9845, 0.25, 0.112], ["N", "2e", 0.9955, 0.25, 0.633], ["I", "2e", 0.5429, 0.25, 0.2542]], "relaxed_in": "r²SCAN+rVV10", "starting_structure": "a calculated one from the Alexandria database"}, "values": {"refractive_index_at_long_wavelengths": 2.35, "electronic_permittivity": 5.53, "refractive_index_at_589_nm": 2.46, "refractive_index_at_589_nm_by_polarisation": {"perpendicular to the bc plane": 2.37, "along b": 2.49, "along c": 2.53}, "birefringence_at_long_wavelengths": 0.137, "birefringence_at_589_nm": 0.164, "abbe_number": 16, "onset_of_direct_absorption_at_1_per_μm_eV": 3.3, "onset_above_band_gap_eV": 0.41, "onset_of_direct_absorption_at_10_per_μm_eV": 3.98, "direct_absorption_at_589_nm_per_μm": 0, "efficiency_of_an_ideal_solar_cell_0.5_μm_thick_by_direct_absorption_percent": 1.9}, "ground_state": {"method": "r²SCAN+rVV10", "program": "dft", "energy_above_hull_meV_per_atom": 10, "magnetic_order": "none"}, "notes_on_the_results": {"notes": ["Every transition is moved up by 0.62 eV, which makes the least direct gap 3.19 eV, as in HSE06. The band gap in HSE06 is 2.89 eV, and without phonons nothing is absorbed between the two.", "The transition across r²SCAN+rVV10's least direct gap, at a point near k = (0.5, 0.38, −0.5), is forbidden or nearly so: its Kane energy 2|p|²/m is under 0.01 eV. The first transition at that point whose mean Kane energy is 1 eV or more lies 2.02 eV higher.", "Some polarisation reaches 1 per μm at 3.27 eV, and at 3.73 eV all of them do, a spread of 0.45 eV. The first polarisation lies at 14° from c and the last perpendicular to the bc plane, 75° apart.", "Up to 10 eV, the mean ε₂, smoothed by 0.1 eV, has peaks of 9.1 at 5.8 eV and 9.6 at 6.6 eV.", "Sunlight (AM1.5G) offers 2.5 mA/cm² above the band gap of 2.89 eV, of which a film 500 nm thick on a mirror, with no reflection at its front, absorbs 0.8 by direct transitions. With only the radiative loss of a perfect absorber with that gap, a film's efficiency would be 1.9%.", "The remaining notes are on the crystal's structure and ground state.", "The crystal lies 10 meV per atom above another structure of this formula, one from our own calculations in space group I4mm."]}, "run_times": {"this_property": ["HSE06 single point with band energies (10 atoms, 48 k-points, bands at 7 k-points): 41 s on 16 vCPUs (Intel Xeon).", "r²SCAN+rVV10 single point with independent-particle optics (10 atoms, 72 k-points, 36-point k-mesh for the optics, 145 bands, k·p interpolation between the k-points): 69 s on 4 vCPUs (AMD EPYC).", "r²SCAN+rVV10 single point with independent-particle optics (10 atoms, 72 k-points, 1 k-point for the optics, 69 empty bands): 24 s on 4 vCPUs (AMD EPYC).", "Together these used 17 vCPU-minutes."]}}